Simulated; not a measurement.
{"formula": "(VO)3(AsO4)2·2H2O", "space_group": "P-1", "property": "band gap and magnetic moments under pressure", "method": {"name": "r²SCAN+U (U = 1 eV on V), from cells of slightly less and more volume with the shape and atoms relaxed, at 0 K", "program": "dft", "known_error": "In our tests of r²SCAN on nine mostly stiff crystals without moments, the gap's dE/d ln V was on average 1.0 eV from the measured one and its dE/dP 7 meV per GPa, though a soft crystal's error per GPa can be many times that, and those tests say nothing of a magnet's slopes."}, "notes": ["The remaining notes are on the crystal's structure and ground state.", "r²SCAN+U can choose the wrong magnetic order, or give one to a crystal that really has none.", "A U can give moments to a compound with one d electron that really has none, as it does the metal SrVO₃, and VO₂, whose ions really pair."], "caution": "Some of these results are doubtful; see the notes after them.", "structure": {"cell": {"a": 5.124, "b": 7.85, "c": 12.37, "alpha": 72.38, "beta": 80.47, "gamma": 85.9}, "sites": [["V", "2i", 0.017, 0.181, 0.1646], ["V", "2i", 0.2505, 0.7251, 0.2619], ["V", "2i", 0.4796, 0.2906, 0.3202], ["H", "2i", 0.1953, 0.5175, 0.6025], ["H", "2i", 0.2292, 0.7091, 0.5106], ["H", "2i", 0.2571, 0.8026, 0.0017], ["H", "2i", 0.3296, 0.9867, 0.9011], ["As", "2i", 0.1834, 0.3714, 0.886], ["As", "2i", 0.3292, 0.1311, 0.6097], ["O", "2i", 0.1137, 0.2777, 0.6535], ["O", "2i", 0.1198, 0.6739, 0.1334], ["O", "2i", 0.1643, 0.9879, 0.172], ["O", "2i", 0.18, 0.3451, 0.0265], ["O", "2i", 0.2287, 0.6427, 0.5917], ["O", "2i", 0.2491, 0.5903, 0.8147], ["O", "2i", 0.256, 0.9141, 0.6891], ["O", "2i", 0.2563, 0.2532, 0.2485], ["O", "2i", 0.2741, 0.8631, 0.9184], ["O", "2i", 0.3215, 0.1496, 0.4724], ["O", "2i", 0.3337, 0.5162, 0.3305], ["O", "2i", 0.3631, 0.8326, 0.3712], ["O", "2i", 0.4074, 0.2244, 0.8465]], "relaxed_in": "r²SCAN+U (U = 1 eV on V)", "starting_structure": "a calculated one from the Materials Project"}, "values": {"gap_slope_with_pressure_meV_per_GPa": -12.7, "gap_slope_with_log_volume_eV": 0.94, "least_direct_gap_slope_with_log_volume_eV": 0.96, "log_moment_slope_with_log_volume": 0.22, "hydrostatic_bulk_modulus_GPa": 74.2}, "ground_state": {"method": "r²SCAN+U", "program": "dft", "energy_above_hull_meV_per_atom": 0, "band_gap_eV": 1.24, "magnetic_order": "ferromagnetic", "kind_of_order_is_decided_in_this_method": false}, "notes_on_the_results": {"notes": ["With 2% less and more volume (steps of 0.02 in ln V), and the shape and atoms relaxed, in the same magnetic order, the pressure changes by +1.53 and −1.44 GPa, which is a bulk modulus of 74.2 GPa. Each 1% of volume changes a by 0.49%, b by 0.32% and c by 0.28%, and the angles too.", "The r²SCAN+U gap changes by −19 meV when squeezed and by +19 meV when stretched, so dE/d ln V is 0.94 eV and dE/dP is −12.7 meV per GPa.", "The gap stays direct, so the least direct gap has nearly the same slope.", "The integral of the spin density's size, which is 0.18 μB per atom, changes by −0.44% when squeezed and by +0.46% when stretched, so d ln m/d ln V is 0.22. The net moment doesn't change.", "A slope of under 1 eV in the volume is within the method's error, so even its sign is unsure.", "The remaining notes are on the crystal's structure and ground state.", "The magnetic order is undecided, since the lowest states are too close to rank with confidence.", "The gap depends on the order: in r²SCAN+U and on the same k-points, another state, with opposed spins and no net moment, has a gap that is 0.11 eV wider."]}, "run_times": {"this_property": ["r²SCAN+U relaxation in a fixed cell, 9 runs (44 atoms, 96 k-points, spin-polarised): from 74 s (4 steps) to 7.1 min (6 steps) on 16 vCPUs, summing to 39 min.", "r²SCAN+U single point with band energies, 3 runs (44 atoms, 96 k-points, bands at 46 k-points, spin-polarised): 1.9 to 2.5 min each on 16 vCPUs (Intel Xeon), summing to 6.5 min.", "Together these used 12 vCPU-hours."]}}